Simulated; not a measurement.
{"formula": "LaNi2Au", "space_group": "Pmma", "property": "relaxed structure and formation energy", "method": {"name": "r²SCAN", "program": "our DFT code", "known_error": "On alloys and other crystals with few anions or none in our tests, it missed measured formation enthalpies by 0.05 eV per atom and volumes by 1.5% on average. Its competing phases and elements may have used one too. Put on one zero, their energies agreed within 0.13 meV per atom in nine of ten, but about one magnetic run in fifty ended in another state."}, "notes": ["A learned potential took the relaxation's first steps, and DFT finished it. No distortion of lower symmetry was looked for, except any that an order of spins or orbitals brings, so the crystal may be unstable against one.", "The values with spin–orbit coupling rest on a further run, with no atom moved. All the others leave it out. In our tests on six compounds, our DFT code and VASP differed by 0.01 eV per atom on average in the coupling's effect on the formation energy.", "The hull is built from a list of measured and predicted phases of these elements, in the same method. Most of those were relaxed by a learned potential and then loosely by DFT, which in a few left the potential's cell as it was.", "In our tests the cohesive energies of 22 transition metals missed by 0.4 eV per atom on average, and a compound carries its elements' errors in proportion.", "The states at the Fermi level are averaged over about 0.1 eV.", "A label such as Ni1 counts that element's sites, in the structure's order.", "The formation energy is relative to double hcp La, ferromagnetic fcc Ni and fcc Au.", "Our list of phases has no other structure of this formula, so none was compared."], "values": {"formation_energy_eV_per_atom": -0.502, "energy_above_hull_meV_per_atom": 0, "cohesive_energy_eV_per_atom": 4.67, "band_gap_eV": 0.0, "states_at_fermi_level_per_eV_per_atom": 0.48, "unenhanced_sommerfeld_coefficient_mJ_per_K2_per_mol_of_atoms": 1.14, "density_g_per_cm3": 10.55, "volume_Å3_per_atom": 17.83, "magnetic_order": "none", "formation_energy_with_spin_orbit_eV_per_atom": -0.513, "band_gap_with_spin_orbit_eV": 0.0, "states_at_fermi_level_with_spin_orbit_per_eV_per_atom": 0.48, "dimensions_of_bonding": 3, "is_polar": false, "nearest_neighbours_Å": {"Ni–Ni": 2.45, "La–Ni": 2.68, "Ni–Au": 2.68}, "neighbours": {"La": "7 Ni (1 at 2.68, 2 at 2.91 and 4 at 3.17 Å), 6 Au (4 at 3.22 and 2 at 3.29 Å) and 2 La at 3.79 Å", "Ni1": "6 Ni (4 at 2.45 and 2 at 2.48 Å), 2 Au at 2.68 Å and 4 La at 3.17 Å [icosahedron]", "Ni2": "6 Ni (4 at 2.45 and 2 at 2.74 Å), 3 La (1 at 2.68 and 2 at 2.91 Å) and 2 Au at 2.71 Å", "Au": "4 Ni (2 at 2.68 and 2 at 2.71 Å), 6 La (4 at 3.22 and 2 at 3.29 Å) and 2 Au at 3.39 Å"}, "lowest_mixture_of_other_formulas": [{"formula": "LaNi5", "space_group": "P6/mmm", "share_of_atoms": 0.6, "formation_energy_eV_per_atom": -0.235, "structure_is_from": "the Materials Project"}, {"formula": "LaAu2", "space_group": "Imma", "share_of_atoms": 0.225, "formation_energy_eV_per_atom": -0.883, "structure_is_from": "the Materials Project"}, {"formula": "La3Au4", "space_group": "R-3", "share_of_atoms": 0.175, "formation_energy_eV_per_atom": -0.904, "structure_is_by_analogy": true}], "energy_above_that_mixture_meV_per_atom": -4}, "structure": {"cell": {"a": 4.967, "b": 4.069, "c": 7.057}, "sites": [["La", "2e", 0.25, 0, 0.2971], ["Ni", "2b", 0, 0.5, 0], ["Ni", "2e", 0.25, 0, 0.9178], ["Au", "2f", 0.25, 0.5, 0.6634]], "relaxed_in": "r²SCAN", "before_relaxation": {"source": "a guess, made by putting other elements into another crystal's structure, and relaxing or resizing it with learned potentials", "space_group": "Pmma", "cell": {"a": 4.981, "b": 4.074, "c": 7.05}, "sites": [["La", "2e", 0.25, 0, 0.2955], ["Ni", "2b", 0, 0.5, 0], ["Ni", "2e", 0.25, 0, 0.9154], ["Au", "2f", 0.25, 0.5, 0.6639]]}}, "notes_on_the_results": {"notes": ["The relaxed crystal is itself among the listed phases, one built by analogy with a form of LaNi₂In.", "No lower state came from starting with parallel or opposed spins."]}, "run_times": {"relaxation_and_ground_state": ["The learned potential PET-OMat, first guess at the structure, which DFT may not use (8 atoms): 11 s on 4 vCPUs (Intel Xeon).", "Our DFT code, r²SCAN single point, 9 runs (8 atoms): from 11 s (224 k-points, light settings) to 44 s (224 k-points, spin-polarised, light settings) on 4 vCPUs, summing to 3.5 min.", "Our DFT code, r²SCAN single point, 3 runs (16 atoms, spin-polarised, light settings): from 20 s to 26 s (both of those: 120 k-points) on 16 vCPUs (AMD EPYC), summing to 69 s.", "Our DFT code, r²SCAN relaxation, 2 runs (8 atoms): 14 s (280 k-points, 5 steps) and 16 s (630 k-points, 4 steps) on 16 vCPUs (AMD EPYC).", "Our DFT code, r²SCAN single point with band energies (8 atoms, 320 k-points, bands at 258 k-points): 11 s on 16 vCPUs (AMD EPYC).", "Our DFT code, r²SCAN single point with density of states (8 atoms, 120 k-points, 960-point k-mesh for the density of states): 20 s on 4 vCPUs (AMD EPYC).", "Our DFT code, r²SCAN+SOC single point with density of states (8 atoms, 120 k-points, 960-point k-mesh for the density of states): 32 s on 16 vCPUs (AMD EPYC).", "Together these used 54 vCPU-minutes."]}}